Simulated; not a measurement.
{"formula": "ZnMn2O4", "space_group": "Fddd", "property": "orbital make-up of the electronic states", "method": {"name": "r²SCAN+U (U = 1.7 eV on Mn), with Löwdin's projections of the states", "program": "our DFT code", "known_error": "In our tests on eleven compounds of Cr to Ni, VASP's U, which acts on other orbitals than our DFT code's, gave the d states 1 to 9 points more of the valence edge, in one made the lowest empty state another band's, and moved the d states' centre up by up to 0.4 eV and the anion's p down by up to 0.6 in the five where those were compared, while another choice of orbitals often changes a share by 10 to 60% of itself."}, "notes": ["Our DFT code projects the states on free atoms' orbitals, made orthogonal by Löwdin's method, and our own script averages over energy, so counts and shares are approximate.", "A shell's centre is the mean energy of the middle 80% of its filled states, over all its element's atoms, and its marks are the means around their 10% and 90% points. Its count includes its share of the bonds, so a formally empty shell has one too.", "What a shell has below the lowest energy that is counted, as in the 2s bands of N, O and F, is left out, so its count can be short.", "In our tests against measurement (in arXiv:1505.05245 and arXiv:2007.11150), r²SCAN put the d states of Zn and Cd 1.6 to 3.2 eV too high.", "Energies are from the valence-band top, and states are counted down to −12 eV, or −17 for Zn 3d. A shell may have gaps between its marks, so its centre is a mean and needn't be a level. Weight in a distant band can pull a mark far out, and the centre too.", "The U lowers the filled states of the shell that it acts on and raises the empty ones, so these figures depend on its size.", "The shares of the highest filled and the lowest empty state are means over any states that are degenerate with them. Those within 0.3 eV can differ, since a flatter band nearby can outweigh that state.", "The rest of the states lies in shells that aren't named, such as most elements' outer s, or in no orbital, as between the atoms. Most metals' empty p shells aren't projected on, so their neighbours' counts and shares take in part of that weight.", "The remaining notes are on the crystal's structure and ground state.", "In our tests on oxides, the gap in r²SCAN with a U missed measured ones by 0.5 eV on average, and was about as often too wide as too narrow.", "r²SCAN+U can choose the wrong magnetic order, or give one to a crystal that really has none.", "With a U, an order of the d orbitals can distort a crystal far more than it really does."], "caution": "The crystal's structure or ground state is in some doubt; see the notes after the results.", "structure": {"origin_choice": 2, "cell": {"a": 8.056, "b": 8.125, "c": 9.265}, "sites": [["Zn", "8a", 0.125, 0.125, 0.125], ["Mn", "16d", 0.5, 0.5, 0.5], ["O", "32h", 0.0115, 0.0123, 0.7454]], "relaxed_in": "r²SCAN+U (U = 1.7 eV on Mn)", "starting_structure": "a calculated one from the Materials Project"}, "values": {"filled_shells": {"Zn 3d": {"electrons_per_atom": 9.9, "centre_eV": -5.29, "lower_mark_eV": -6.3, "upper_mark_eV": -3.1}, "Mn 3d": {"electrons_per_atom": 4.9, "centre_eV": -3.71, "lower_mark_eV": -6.2, "upper_mark_eV": -1.1}, "O 2p": {"electrons_per_atom": 5.2, "centre_eV": -3.79, "lower_mark_eV": -6.3, "upper_mark_eV": -1.5}}, "shares_within_0.3_eV_of_the_valence_band_top_percent": {"O 2p": 53, "Mn 3d": 41, "Zn 3d": 2, "the rest": 4}, "shares_within_0.3_eV_of_the_conduction_band_bottom_percent": {"Mn 3d": 55, "O 2p": 33, "Zn 3d": 1, "the rest": 11}, "shares_of_the_highest_filled_state_percent": {"O 2p": 58, "Mn 3d": 38, "Zn 3d": 2, "the rest": 3}, "shares_of_the_lowest_empty_state_percent": {"Mn 3d": 55, "O 2p": 30, "Zn 3d": 1, "the rest": 15}}, "ground_state": {"method": "r²SCAN+U", "program": "our DFT code", "energy_above_hull_meV_per_atom": 0, "magnetic_order": "antiferromagnetic"}, "notes_on_the_results": {"notes": ["The remaining notes are on the crystal's structure and ground state.", "The crystal's structure is within 0.1 Å of space group I4_1/amd.", "The crystal's relaxation began in space group Fd-3m with 14 atoms in the primitive cell, and didn't keep that symmetry.", "The electrons with a U may settle in several states, and this is the lowest that a search found in this cell."]}, "run_times": {"this_property": ["Our DFT code, r²SCAN+U single point with density of states (14 atoms, 6×6×6 k-mesh, 12×12×12 k-mesh for the density of states, spin-polarised): 99 s on 16 vCPUs (Intel Xeon)."]}}